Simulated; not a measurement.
{"reaction": "SnMe2(NH2)2 → SnMe2(NH2) + NH2", "what": "Loss of NH2 from diamidodimethyltin as a radical, in the gas", "ligands": {"Me": "methyl", "NH2": "amido"}, "about": "Each species is calculated as one uncharged molecule in vacuum, in its lowest form found, whatever its form in a real solid, liquid or vapour. Molecules are chosen to fill series, and some have never been made.", "series": ["Loss of NH2 from MMe2(NH2)2 as a radical, in the gas", "Loss of X from SnMe2X2 as a radical, in the gas", "Loss of NH2 from Sn(NH2)2Z2 as a radical, in the gas", "Loss of NH2 from Sn(NH2)ₙMe₄₋ₙ as a radical, in the gas"], "method": {"program": "The DFT code, in Gaussian basis sets, with all electrons and scalar relativity (X2C).", "structures": "Shapes, conformers and spins were searched with the learned potential OrbMol-v2. The lowest few of each spin were then relaxed in PBE0-D3(BJ), which also gave the harmonic vibrations. That used x2c-TZVPPall on C and H, and the energies' basis on other atoms.", "energies": "Single points on those structures, each with a search for lower electronic states, in x2c-TZVPPall (quadruple zeta from K on) with added diffuse functions, and with no counterpoise correction. Open shells are unrestricted, and so is a singlet where that lowers it. Each species has the spin that is lowest in ωB97M-V, which is the main method. ωB97M(2) is a double hybrid.", "CCSD(T)": "On restricted Hartree–Fock orbitals, in x2c-TZVPPall, plus MP2's change on going to x2c-QZVPPall with added diffuse functions. Hf to Hg instead have cc-pwCVTZ-PP and cc-pwCVQZ-PP, with core potentials. The valence is correlated, with any shells just under it, and the rest is frozen. It isn't extrapolated to a complete basis.", "thermal_terms": "An ideal gas at 1 bar, of rigid rotors with PBE0-D3(BJ)'s unscaled harmonic vibrations. The entropy of modes under about 100 cm⁻¹ is damped by Grimme's formula. Only one conformer counts, so entropies and free energies of floppy molecules are rough. All the methods share these terms, and the spin–orbit shift.", "charges_and_bond_orders": "Intrinsic charges and spin populations come from the DFT code's own form of intrinsic atomic orbitals, and bond orders are Wiberg–Mayer indices in similar orbitals.", "spin_orbit_coupling": "Its shift is that of self-consistent two-component PBE0, in a triple-zeta basis with spin–orbit core potentials on heavy atoms. A light degenerate radical has its first-order lowering instead, and a free F, Cl or Br atom has its hydride's shift plus that lowering (an atom's from the DFT code's built-in PBE atom)."}, "check_against_measurements": "This reaction counts as unchecked, as the check had too few cases like it. On 36 measured main-group bond enthalpies (nearly all to H, halogens or alkyls, and none of them to Ga or In), ωB97M-V is off by a mean of 10 kJ/mol (3.1%), and passes the marks that were set beforehand.", "check_of_the_search": "Of 139 random reactions that were searched again, with 2.5 times the effort and other random starts, 0 of 263 species and 2 of 32 saddles came out over 4 kJ/mol lower. The largest fall in a barrier was 41 kJ/mol (13%). The reaction enthalpies moved by a mean of 0.1 kJ/mol (0.04%). That leaves out 1 whose repeat hadn't ended.", "products_less_reactants": {"enthalpy_at_298_K_kJ_per_mol": {"ωB97M-V": 316.5, "PBE0-D3(BJ)": 302.9, "r²SCAN-D4": 289.4, "ωB97M(2)": 323.3, "CCSD(T)": 318.3}, "agreement": "The 5 values agree on its sign. They span 34 kJ/mol, or 11% of ωB97M-V's.", "its_parts_kJ_per_mol": {"ωB97M-V electronic energy": 331.0, "spin–orbit shift": -0.3, "PBE0-D3(BJ) zero-point energy": -17.7, "heating to 298 K": 3.5}, "PBE0-D3(BJ)_entropy_at_298_K_J_per_mol_K": 160, "ωB97M-V_Gibbs_energy_at_1_bar_kJ_per_mol": {"298 K": 269, "500 K": 235, "700 K": 203}, "D3(BJ)_dispersion's_part_of_PBE0's_value_kJ_per_mol": 5.7}, "the_broken_bond_in_PBE0-D3(BJ)": {"ligand": "NH2", "distances_Å": {"Sn–N": 2.045}, "bond_order": 0.81, "relaxed_force_constant_N_per_m": 246, "ligand's_intrinsic_charge_e": -0.41, "ligand's_Bader_charge_e": -0.57, "electronic_energy_to_part_the_unrelaxed_fragments_kJ_per_mol": 323, "their_relaxation_afterwards_kJ_per_mol": {"the rest": -6, "the ligand": -1}}, "ceilings_on_the_rate": {"method": "A rough ceiling, as no path was searched: the equilibrium constant, times the rate at which the two products would rejoin if every collision of hard spheres 5 Å across did so, and at most kT/h. A barrier to rejoining, a change of spin or the need to line up makes the real rate lower, perhaps by powers of ten. It's the forward rate alone, in the high-pressure limit, so a small molecule at a reactor's pressure can be far slower, and a surface far faster. The rates aren't checked against measurements, and an error of 10 kJ/mol changes one 8-fold at 300 °C. The methods share their entropies, whose error can be tenfold too, and isn't in the spread.", "200 °C": {"log10_of_the_rate_per_s": {"ωB97M-V": -16.5, "PBE0-D3(BJ)": -15.0, "r²SCAN-D4": -13.5, "ωB97M(2)": -17.2, "CCSD(T)": -16.7}, "spread_across_methods_in_powers_of_ten": 3.7, "in_ωB97M-V": {"set_by": "the products' parting", "ΔH_kJ_per_mol": 316, "log10_of_the_prefactor_of_exp(−ΔH/RT)_per_s": 18.4}}, "300 °C": {"log10_of_the_rate_per_s": {"ωB97M-V": -10.4, "PBE0-D3(BJ)": -9.2, "r²SCAN-D4": -7.9, "ωB97M(2)": -11.0, "CCSD(T)": -10.6}, "spread_across_methods_in_powers_of_ten": 3.1, "in_ωB97M-V": {"set_by": "the products' parting", "ΔH_kJ_per_mol": 315, "log10_of_the_prefactor_of_exp(−ΔH/RT)_per_s": 18.3}}, "400 °C": {"log10_of_the_rate_per_s": {"ωB97M-V": -6.1, "PBE0-D3(BJ)": -5.1, "r²SCAN-D4": -4.0, "ωB97M(2)": -6.7, "CCSD(T)": -6.3}, "spread_across_methods_in_powers_of_ten": 2.6, "in_ωB97M-V": {"set_by": "the products' parting", "ΔH_kJ_per_mol": 314, "log10_of_the_prefactor_of_exp(−ΔH/RT)_per_s": 18.2}}}, "species": [{"species": "SnMe2(NH2)2", "name": "diamidodimethyltin", "formula": "C2H10N2Sn", "spin": "singlet", "starts_relaxed": {"by the learned potential": 32, "by DFT, until clearly higher": 3}, "in_PBE0-D3(BJ)": {"bonds_to_the_centre": [{"ligand": "Me", "count": 2, "distances_Å": {"Sn–C": 2.131}, "bond_order": 0.88, "relaxed_force_constant_N_per_m": 224, "ligand's_intrinsic_charge_e": -0.28}, {"ligand": "NH2", "count": 2, "distances_Å": {"Sn–N": 2.045}, "bond_order": 0.81, "relaxed_force_constant_N_per_m": 246, "ligand's_intrinsic_charge_e": -0.41}], "angles_degrees": {"C–Sn–C": [118], "C–Sn–N": [106], "N–Sn–N": [116]}, "centre's_charge_e": {"intrinsic": 1.38, "Bader": 1.88}, "dipole_moment_D": 0.71, "highest_filled_level_eV": -6.58, "orbital_gap_eV": 6.01, "zero_point_energy_kJ_per_mol": 320.8, "entropy_at_298_K_J_per_mol_K": 410, "strongest_harmonic_infrared_bands_[cm⁻¹,km/mol]": [[175, 86], [506, 306], [615, 75], [772, 59], [841, 54]], "atoms_Å": "Sn 0.000 0.000 0.000; C -0.044 0.647 -2.030; H -0.384 -0.164 -2.672; H 0.956 0.948 -2.345; H -0.716 1.498 -2.136; C -1.838 -0.642 0.868; H -2.566 0.168 0.842; H -2.230 -1.498 0.321; H -1.676 -0.934 1.906; N 0.605 1.620 1.091; H 1.478 2.026 0.780; H 0.699 1.439 2.082; N 1.241 -1.625 0.049; H 1.348 -2.035 0.968; H 2.171 -1.448 -0.307"}}, {"species": "SnMe2(NH2)", "name": "amidodimethyltin", "formula": "C2H8NSn", "spin": "doublet", "⟨S²⟩_in_ωB97M-V": 0.754, "starts_relaxed": {"by the learned potential": 24, "by DFT, until clearly higher": 1}, "in_PBE0-D3(BJ)": {"bonds_to_the_centre": [{"ligand": "Me", "count": 2, "distances_Å": {"Sn–C": 2.165}, "bond_order": 0.9, "relaxed_force_constant_N_per_m": 189, "ligand's_intrinsic_charge_e": -0.27}, {"ligand": "NH2", "count": 1, "distances_Å": {"Sn–N": 2.051}, "bond_order": 0.95, "relaxed_force_constant_N_per_m": 241, "ligand's_intrinsic_charge_e": -0.35}], "angles_degrees": {"C–Sn–C": [110], "C–Sn–N": [103]}, "centre's_charge_e": {"intrinsic": 0.9, "Bader": 1.25}, "centre's_intrinsic_spin_population": 0.66, "dipole_moment_D": 0.52, "highest_filled_level_eV": -5.21, "orbital_gap_eV": 2.75, "zero_point_energy_kJ_per_mol": 252.6, "entropy_at_298_K_J_per_mol_K": 376, "strongest_harmonic_infrared_bands_[cm⁻¹,km/mol]": [[510, 32], [526, 138], [595, 37], [735, 35], [772, 36]], "atoms_Å": "Sn 0.000 0.000 0.000; C 0.187 -0.182 2.150; H -0.496 -0.940 2.530; H 1.208 -0.455 2.416; H -0.061 0.785 2.591; C 1.248 1.621 -0.710; H 0.970 2.521 -0.159; H 1.091 1.786 -1.775; H 2.298 1.394 -0.534; N -1.896 0.745 -0.233; H -2.635 0.159 0.133; H -2.148 0.988 -1.183"}}, {"species": "NH2", "name": "aminyl radical", "formula": "H2N", "smiles": "[NH2]", "spin": "doublet", "⟨S²⟩_in_ωB97M-V": 0.753}], "run_times": ["search over shapes, conformers and spins, with the learned potential OrbMol-v2, 3 runs (3 to 15 atoms): 13 to 136 s each on 4 vCPUs (AMD EPYC).", "PBE0-D3(BJ) relaxations and vibrations, in the DFT code (15 atoms): 192 s on 8 vCPUs (AMD EPYC).", "single points in four functionals, with PBE0's charges and bond orders, in the DFT code (15 atoms): 101 s on 8 vCPUs (AMD EPYC).", "PBE0-D3(BJ) relaxations and vibrations, in the DFT code, 2 runs (3 to 12 atoms): 11 to 183 s each on 4 vCPUs (AMD EPYC).", "single points in four functionals, with PBE0's charges and bond orders, in the DFT code, 2 runs (3 to 12 atoms): 13 to 74 s each on 4 vCPUs (AMD EPYC).", "PBE0 single points without and with spin–orbit coupling, in the DFT code, 3 runs (3 to 15 atoms): 6 to 34 s each on 4 vCPUs (AMD EPYC).", "CCSD(T) in a triple-zeta basis, and MP2 in a quadruple-zeta one, in the DFT code, 2 runs (12 to 15 atoms): 87 to 122 s each on 16 vCPUs (AMD EPYC).", "CCSD(T) in a triple-zeta basis, and MP2 in a quadruple-zeta one, in the DFT code (3 atoms): 6 s on 4 vCPUs (AMD EPYC).", "PBE0-D3(BJ) single points of the two unrelaxed fragments, in the DFT code (12 atoms): 8 s on 4 vCPUs (AMD EPYC)."]}